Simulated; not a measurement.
{"formula": "WMoSe3S", "space_group": "P-6m2", "property": "band gap", "method": {"name": "HSE06, without phonons or spin–orbit coupling, but for the values that name the coupling", "program": "dft", "known_error": "In our tests on 150 semiconductors to which it gave 1 to 4 eV, HSE06 missed the measured gap by 0.3 eV on average, and was up to about 1 eV too narrow in ionic ones."}, "notes": ["The change that spin–orbit coupling makes to the gap is from HSE06 made self-consistent with it.", "In our tests on 16 gaps under 4 eV, HSE06 with the coupling was 0.2 eV narrower than measured on average, and it can be 1 eV narrower in an ionic crystal."], "values": {"band_gap_eV": 1.0, "gap_type": "indirect", "valence_top_at": "Γ", "conduction_bottom_at": "K", "least_direct_gap_eV": 1.1, "least_direct_gap_at": "K", "band_gap_with_spin_orbit_eV": 0.8, "gap_type_with_spin_orbit": "direct, or nearly so", "least_direct_gap_with_spin_orbit_eV": 0.8}, "structure": {"cell": {"a": 3.267, "c": 25.942}, "sites": [["W", "1a", 0, 0, 0], ["W", "1b", 0, 0, 0.5], ["Mo", "2h", "1/3", "2/3", 0.2458], ["Se", "2g", 0, 0, 0.1814], ["Se", "2g", 0, 0, 0.3102], ["Se", "2h", "1/3", "2/3", 0.4353], ["S", "2h", "1/3", "2/3", 0.059]], "relaxed_in": "r²SCAN+rVV10", "starting_structure": "a calculated one from the Alexandria database"}, "ground_state": {"method": "r²SCAN+rVV10", "program": "dft", "energy_above_hull_meV_per_atom": 11, "band_gap_eV": 0.68, "band_gap_with_spin_orbit_eV": 0.6, "magnetic_order": "none"}, "notes_on_the_results": {"notes": ["The remaining notes are on the crystal's structure and ground state.", "The crystal's relaxation began in space group P3m1 with 12 atoms in the primitive cell, and ended within 0.03 Å of the higher symmetry of space group P-6m2."]}, "run_times": {"this_property": ["HSE06 single point with band energies, 2 runs (12 atoms): 31 s (25 k-points, bands at 1 k-point) and 1.9 min (128 k-points, bands at 3 k-points) on 16 vCPUs (AMD EPYC).", "HSE06 single point (12 atoms, 128 k-points): 2.3 min on 16 vCPUs (AMD EPYC).", "HSE06+SOC single point with band energies (12 atoms, 25 k-points, bands at 1 k-point): 3.0 min on 32 vCPUs (AMD EPYC).", "Together these used 2.9 vCPU-hours."]}}